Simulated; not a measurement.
{"formula": "RbCaBr2Cl", "space_group": "P4/mbm", "property": "refractive index and optical absorption", "method": {"name": "r²SCAN+rVV10 by independent particles, moved to HSE06's gap, without excitons, local fields, phonons or spin–orbit coupling", "program": "dft", "known_error": "In our tests on 54 crystals with direct gaps over 1.2 eV, it missed the refractive index measured below the gap by 3% on average, while Abbe numbers were about a quarter too high, and absorption near the edge was often only half the measured."}, "notes": ["The onsets rest on HSE06's gap, which is too narrow in such halides, and leave out excitons, which lower a real edge and so take back part of that error. In our tests on five, that gap lay from 1.5 eV under the measured edge of absorption to 0.3 above it.", "The remaining notes are on the crystal's structure and ground state.", "The gap of a halide in r²SCAN+rVV10 is typically 25 to 35% too narrow, by our tests."], "caution": "Some of these results are doubtful; see the notes after them.", "values": {"refractive_index_at_long_wavelengths": 1.68, "electronic_permittivity": 2.84, "refractive_index_at_589_nm": 1.71, "refractive_index_at_589_nm_by_polarisation": {"across c": 1.71, "along c": 1.7}, "birefringence_at_long_wavelengths": 0.011, "birefringence_at_589_nm": 0.013, "abbe_number": 38, "onset_of_direct_absorption_at_1_per_μm_eV": 5.99, "onset_above_band_gap_eV": 0.05, "onset_of_direct_absorption_at_10_per_μm_eV": 6.56, "direct_absorption_at_589_nm_per_μm": 0, "efficiency_of_an_ideal_solar_cell_0.5_μm_thick_by_direct_absorption_percent": 0.0}, "structure": {"cell": {"a": 7.864, "c": 5.389}, "sites": [["Rb", "2c", 0, 0.5, 0.5], ["Ca", "2a", 0, 0, 0], ["Br", "4g", 0.1956, 0.6956, 0], ["Cl", "2b", 0, 0, 0.5]], "relaxed_in": "r²SCAN+rVV10", "starting_structure": "a calculated one, made by putting other elements into a structure from the Materials Project or the Crystallography Open Database and relaxing it with the learned potential PET-OMat"}, "ground_state": {"method": "r²SCAN+rVV10", "program": "dft", "energy_above_hull_meV_per_atom": 23, "magnetic_order": "none"}, "notes_on_the_results": {"notes": ["Every transition is moved up by 0.60 eV, which makes the least direct gap 5.94 eV, as in HSE06. That is also its band gap, to within 0.02 eV.", "The transition across r²SCAN+rVV10's least direct gap, at Γ, is allowed: its Kane energy 2|p|²/m is 4.40 eV, as a mean over polarisations (6.6 across c and 0.00 along c). That is summed over the 2 transitions within about 0.03 eV of the lowest.", "Some polarisation reaches 1 per μm at 5.97 eV, and at 6.19 eV all of them do, a spread of 0.22 eV. By axis, it is first reached at 5.97 eV across c and 6.19 eV along c.", "Up to 13 eV, the mean ε₂, smoothed by 0.1 eV, has peaks of 4.4 at 7.4 eV, 4.0 at 8.6 eV, 3.9 at 9.6 eV and 2.6 at 11.1 eV.", "Spin–orbit coupling, which is left out, narrows the least direct gap by 0.16 eV, and may move the onsets by as much."]}, "run_times": {"this_property": ["HSE06 single point (10 atoms, 16 k-points): 4 s on 16 vCPUs (AMD EPYC).", "r²SCAN+rVV10 single point with independent-particle optics (10 atoms, 48 k-points, 12-point k-mesh for the optics, 108 bands, k·p interpolation between the k-points): 48 s on 4 vCPUs (Intel Xeon).", "r²SCAN+rVV10 single point with independent-particle optics (10 atoms, 48 k-points, 1 k-point for the optics, 42 empty bands): 24 s on 4 vCPUs (Intel Xeon).", "Together these used 5.9 vCPU-minutes."]}}